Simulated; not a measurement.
{"formula": "VOF2", "space_group": "P1", "property": "spontaneous polarisation and its reversal", "method": {"name": "r²SCAN+U (U = 1 eV on V), with a search for a non-polar structure from which the Berry phase could be followed, at 0 K", "program": "The DFT code, with our own scripts for that search", "known_error": "The error of these figures isn't known, since our tests against measurement counted no such run."}, "notes": ["References were sought only in the crystal's primitive cell. An antipolar order that needs a larger cell wasn't tried, and could lie far lower, even below the crystal.", "The search can miss a real ferroelectric, as in our tests it did NaNO₂, which reverses by turning its groups.", "The remaining notes are on the crystal's structure and ground state.", "In our tests on five chlorides and bromides, the gap in r²SCAN with a U was up to 1.5 eV too narrow. We have tested no fluoride, whose gap may be several eV too narrow.", "r²SCAN+U can choose the wrong magnetic order, or give one to a crystal that really has none."], "caution": "Some of these results are doubtful; see the notes after them.", "values": {"spontaneous_polarisation_μC_per_cm2": null, "switching_barrier_upper_bound_meV_per_atom": null, "polar_well_depth_upper_bound_meV_per_atom": null, "ideal_switching_field_upper_bound_MV_per_cm": null}, "structure": {"cell": {"a": 5.121, "b": 5.12, "c": 13.101, "alpha": 89.46, "beta": 89.8, "gamma": 60.45}, "sites": [["V", "1a", 0, 0, 0], ["V", "1a", 0.0147, 0.9595, 0.4949], ["V", "1a", 0.3048, 0.3315, 0.8373], ["V", "1a", 0.3417, 0.3588, 0.3287], ["V", "1a", 0.6331, 0.6385, 0.6662], ["V", "1a", 0.693, 0.6684, 0.1625], ["O", "1a", 0.0876, 0.679, 0.4187], ["O", "1a", 0.0996, 0.2494, 0.9134], ["O", "1a", 0.348, 0.74, 0.5876], ["O", "1a", 0.4194, 0.5562, 0.2491], ["O", "1a", 0.5858, 0.4296, 0.7512], ["O", "1a", 0.9014, 0.7495, 0.0879], ["F", "1a", 0.0057, 0.3825, 0.2514], ["F", "1a", 0.249, 0.1001, 0.4227], ["F", "1a", 0.2672, 0.6677, 0.9177], ["F", "1a", 0.3204, 0.9363, 0.0905], ["F", "1a", 0.4218, 1.0027, 0.7434], ["F", "1a", 0.6021, 0.9694, 0.2645], ["F", "1a", 0.6642, 0.2673, 0.4234], ["F", "1a", 0.6775, 0.0667, 0.9126], ["F", "1a", 0.7288, 0.3352, 0.0811], ["F", "1a", 0.7533, 0.9202, 0.5874], ["F", "1a", 0.9235, 0.3355, 0.5871], ["F", "1a", 0.9978, 0.5975, 0.7466]], "relaxed_in": "r²SCAN+U (U = 1 eV on V)", "starting_structure": "a calculated one from the Materials Project"}, "ground_state": {"method": "r²SCAN+U", "program": "dft", "energy_above_hull_meV_per_atom": 26, "magnetic_order": "ferromagnetic", "kind_of_order_is_decided_in_this_method": false}, "notes_on_the_results": {"notes": ["This run failed a check, so its figures are only in these notes, as calculated, and aren't given as values. The non-polar structure that was found is so distant that, without a firm path to it, it says little of the polar well.", "No polarisation or barrier is given. The reference is a non-polar structure halfway to the reversed crystal, but its moments aren't the crystal's. Each atom is taken straight to a nearby place of its kind in the reversed copy, so routes on which a group turns far, and most on which layers slide, aren't tried.", "Relaxed with its symmetry held, the reference has space group P-1, and came out 32.1 meV per atom above the crystal.", "With its own axes and origin, it has a = 4.837 Å, b = 4.971 Å, c = 13.429 Å, alpha = 87.82°, beta = 86.68° and gamma = 61.57°, with V at 1a (0, 0, 0), V at 1f (0.5, 0, 0.5), V at 2i (0.1088, 0.6462, 0.6595), V at 2i (0.3165, 0.3827, 0.1636), O at 2i (0.1543, 0.2985, 0.422), O at 2i (0.2562, 0.6816, 0.0894), O at 2i (0.4397, 0.6287, 0.7552), F at 2i (0.0268, 0.3008, 0.0774), F at 2i (0.0633, 0.3659, 0.7535), F at 2i (0.2047, 0.9498, 0.5894), F at 2i (0.2075, 0.0867, 0.2447), F at 2i (0.3801, 0.9362, 0.9149) and F at 2i (0.4652, 0.3181, 0.5865).", "The search found only far references, which take a large shear, or a shift of over 1.2 Å for some atom or 0.56 Å as a root mean square. A real crystal may well not switch by so long a route.", "With a U this crystal's electrons have several states, which weren't searched again in the reference. That could therefore lie lower, so its energy, the well's depth and the field aren't given as values. Where a reference slides back into the crystal, it is relaxed again from a symmetric filling of the orbitals, which can leave it tens of meV per atom too high.", "The remaining notes are on the crystal's structure and ground state.", "The crystal lies 26 meV per atom above another structure of this formula, one from our own calculations in space group Cc.", "The magnetic order is undecided, since the lowest states are too close to rank with confidence."]}, "run_times": {"this_property": ["r²SCAN+U relaxation, 2 runs (24 atoms, 40 k-points, spin-polarised): 28 s (2 steps) and 2.0 min (28 steps) on 16 vCPUs (AMD EPYC).", "r²SCAN+U single point (24 atoms, 160 k-points, spin-polarised): 1.9 min on 16 vCPUs (AMD EPYC).", "r²SCAN+U single point with band energies, 2 runs (24 atoms, 160 k-points, spin-polarised): 97 s (bands at 8 k-points) and 3.4 min (bands at 161 k-points) on 16 vCPUs (AMD EPYC).", "Together these used 2.5 vCPU-hours."]}}